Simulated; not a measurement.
{"property": "XPS core-level shifts at a defect", "host": "zinc-blende GaP", "formula": "GaP", "space_group": "F-43m", "defect": "Mg on a site of Ga next to O on a site of P", "symbol": "Mg_Ga–O_P(0)", "charge": 0, "series": ["Core-level shifts of Mg in zinc-blende GaP", "Core-level shifts of O in zinc-blende GaP", "Core-level shifts of the host's atoms around a guest on a site of Ga next to O on a site of P in zinc-blende GaP"], "method": "Every value is calculated by DFT, and not measured, in the plane-wave PAW program VASP 6.6.1. The cell has 216 sites, on a lattice from r²SCAN in our DFT code, with one mean-value k-point, a cutoff of 410 eV, a finer grid for the density than usual and the PAW files Ga_GW, Mg_GW, O and P_GW. The start is the lowest state of this charge in an earlier search of many sites, shapes and spins, in r²SCAN and HSE06. Its relaxation is in the meta-GGA r²SCAN, as a closed shell. That state's bonds, charges and core levels are used to choose at most three atoms, within 5.5 Å of the defect. On that structure, r²SCAN, the screened hybrid HSE06 and the GGA PBEsol give each one's binding energy as the difference of two total energies (ΔSCF), without and with a whole core hole. Its electron leaves the cell, the valence electrons relax, and the atoms and the other core electrons are held. The hole has no spin, and there is no spin–orbit coupling. Such an energy holds a constant of the PAW file, so only its shift is given, from a reference in the same supercell. Our own code aligns each cell with the perfect one by its far atoms' core levels, and takes out the potential of a charged defect's images, as Kumagai and Oba's point charges (Phys. Rev. B 89, 195205) in the crystal's calculated static permittivity. Bader charges are from critic2, with the smooth valence density summed in the whole density's basins, so they can differ from all-electron ones. The warm-ups start from neutral atoms' density, which in a charged cell draws a harmless warning from VASP's mixer (BRMIX).", "definitions": "A positive shift is to a higher binding energy. It's that between two peaks of one sample, with one Fermi level, in the limit of few defects. A defect that moves the Fermi level also moves all the peaks together, which isn't counted. A charged defect's own potential is counted, with no screening by free carriers or by a nearby defect of the other sign. The initial-state part is from the Kohn–Sham core level in the ground state, and the screening part is the rest, which is negative where the electrons screen the hole better than at the reference. The final state is the one that an SCF with a closed shell reached, and there are no satellites, widths or intensities. Few atoms lie beside a dilute defect, so a shift doesn't show that its peak could be seen. A small v is a vacancy.", "lab_check": "This method missed its lab check, whose mark was a mean miss of 25%. On 36 shifts of a host's atom with one or two known bonds changed, r²SCAN's mean miss was 0.63 eV, or 56% of the measured shifts' mean size (59% in HSE06 and 52% in PBEsol). Of the 34 that were measured at 0.3 eV or more, it gave 33 the right sign and 1 almost no shift, but it gave the smaller shift of Si–H in silicon the wrong sign. All are lines of O, C, Si, Ge or As, so no metal's line was checked, and none was measured at a lone defect in a bulk crystal. They are of the same bond at a surface, at an interface or in a film, where its strain, screening and charge differ. Our shift was too large in 13 of the 14 where our defect was charged (mostly O–H), and too small in 15 of the 22 where it was neutral. On 6 shifts between two forms of a guest, mostly in heavily doped or implanted samples, r²SCAN's mean miss was 2.55 eV (89%), with every sign right. Most of that miss is from two shifts in SiO₂ between forms of opposite charge, which it made about 2.5 times too large.", "known_error": "In our tests in r²SCAN, a cell about twice as large moved 35 shifts at 16 charged defects by a mean 0.02 eV (1.5% of their mean size) and at most 0.08, and 12 shifts at 6 neutral ones by a mean 0.04 eV (6%) and at most 0.15, at a deep defect in silicon. A cutoff of 600 eV with harder PAW files for the light elements moved 20 shifts by a mean 0.01 eV (0.7%). Like atoms' core levels in the perfect cells differ by up to 0.04 eV, and mostly by under 0.01, so a shift of under 0.1 eV means little. Searching 61 defects again, with three times the random moves, found a lower state at 7 of their 183 stable charges (4%).", "notes": ["With one k-point, atoms that should be alike beside a deep defect in silicon can differ in their places and shifts, and the most shifted of them is the one given. This host has shown the same error.", "In our test on one pair of gas molecules, the frozen core of this PAW file for Mg made the Mg 2p shift 13% larger than all-electron ΔSCF's in PySCF.", "In our tests on a few gas molecules, the frozen core of this PAW file for P made P 2p shifts about 8% larger than all-electron ΔSCF's in PySCF."], "lines": [{"line": "Mg 2p", "atom": "Mg1", "which": "the defect's own Mg", "neighbours_in_r²SCAN": "1 O at 2.10 Å and 3 P at 2.52 Å", "Bader_charge_in_r²SCAN_e": 1.59, "against": "the line of Mg_Ga(-1) in the same crystal", "shift_eV": {"r²SCAN": 1.32, "HSE06": 1.34, "PBEsol": 1.23}, "agreement_between_methods": "The three methods agree on the sign. They span 0.11 eV, or 8% of their mean size.", "parts_in_r²SCAN_eV": {"initial_state": 1.11, "screening": 0.21}, "alignment_and_images_included_in_r²SCAN_eV": 0.17, "reference_sites_in_r²SCAN": [{"neighbours": "4 P at 2.46 Å", "Bader_charge_e": 1.55}]}, {"line": "O 1s", "atom": "O2", "which": "the defect's own O", "neighbours_in_r²SCAN": "1 Mg at 2.10 Å and 3 Ga at 2.13 to 2.14 Å", "Bader_charge_in_r²SCAN_e": -1.29, "against": "the line of O_P(+1) in the same crystal", "shift_eV": {"r²SCAN": 0.1, "HSE06": 0.1, "PBEsol": 0.08}, "agreement_between_methods": "The three methods agree that it's within 0.1 eV of zero. They span 0.02 eV.", "parts_in_r²SCAN_eV": {"initial_state": 0.11, "screening": -0.01}, "alignment_and_images_included_in_r²SCAN_eV": -0.22, "reference_sites_in_r²SCAN": [{"neighbours": "3 Ga at 2.02 to 2.03 Å", "Bader_charge_e": -1.18}]}, {"line": "P 2p", "atom": "P8", "which": "the P whose bonds the defect changes most, or one of several such, which is on or near a site of its own, 2.5 Å from the nearest part of the defect", "neighbours_in_r²SCAN": "3 Ga at 2.32 to 2.35 Å and 1 Mg at 2.52 Å", "Bader_charge_in_r²SCAN_e": -1.02, "against": "the line of P in the perfect crystal", "shift_eV": {"r²SCAN": -0.55, "HSE06": -0.55, "PBEsol": -0.5}, "agreement_between_methods": "The three methods agree on the sign. They span 0.05 eV, or 9% of their mean size.", "parts_in_r²SCAN_eV": {"initial_state": -0.62, "screening": 0.07}, "alignment_and_images_included_in_r²SCAN_eV": -0.05, "reference_sites_in_r²SCAN": [{"neighbours": "4 Ga at 2.36 Å", "Bader_charge_e": -0.8}]}], "structure_in_r²SCAN": {"shape": "One Mg lies 0.46 Å from a 4-fold site of Ga, with 1 O at 2.10 Å and 3 P at 2.52 Å. One O lies on a 4-fold site of P, with 1 Mg at 2.10 Å and 3 Ga at 2.13 to 2.14 Å. Those two atoms are 2.10 Å apart.", "largest_force_eV_per_Å": 0.03, "triplet_above_the_closed_shell_at_this_structure_and_k_point_eV": 1.65, "nearest_and_most_shifted_atoms": {"columns": "atom, x, y and z (Å from the defect's middle), Bader charge (e), and initial-state shift (eV; Ga 2p, Mg 2p, O 1s and P 2p) from its own site in the perfect crystal, or for one of the defect's own atoms from its reference. The initial-state shifts of Ga are rough here, with the d shell frozen, which has moved them by up to 0.6 eV, or more than their size", "rows": ["Mg1 0.605 0.606 -0.606 +1.59 +1.11", "O2 -0.605 -0.606 0.606 -1.29 +0.11", "Ga3 0.726 -1.779 1.779 +0.95 +0.89", "Ga4 -1.784 0.731 1.781 +0.94 +0.90", "Ga5 -1.785 -1.782 -0.732 +0.94 +0.90", "P6 2.202 2.206 0.503 -1.02 -0.62", "P7 2.202 -0.504 -2.207 -1.02 -0.62", "P8 -0.506 2.205 -2.205 -1.02 -0.62", "P9 -0.524 -3.191 3.191 -0.80 +0.14", "P10 -3.194 -0.522 3.191 -0.80 +0.15", "P11 -3.194 -3.192 0.522 -0.80 +0.15", "P12 2.172 -0.472 3.149 -0.81 +0.11", "P13 2.172 -3.149 0.472 -0.81 +0.11", "P14 -0.475 2.176 3.150 -0.81 +0.11", "P15 -0.475 -3.151 -2.176 -0.81 +0.11", "P16 -3.153 2.176 0.472 -0.81 +0.11", "Ga17 0.912 -1.843 -3.598 +0.79 -0.18", "Ga18 -1.845 0.915 -3.598 +0.79 -0.18"]}, "references": {"Mg_Ga(-1)": "One Mg lies on a 4-fold site of Ga, with 4 P at 2.46 Å.", "O_P(+1)": "One O lies 0.39 Å from a 4-fold site of P, with 3 Ga at 2.02 to 2.03 Å."}, "primitive_cell_Å": ["2.7260 -2.7260 0.0000", "-2.7260 0.0000 -2.7260", "2.7260 2.7260 0.0000"], "supercell_matrix": [[-3, -6, -3], [-3, 0, 3], [-3, 0, -3]], "nearest_image_Å": 16.4}, "run_times": ["r²SCAN relaxation in VASP, with core levels and a triplet's single point, 3 runs (216 atoms): 1,134 to 2,131 s each on 16 vCPUs (AMD EPYC, Intel Xeon).", "r²SCAN relaxation of the perfect cell in VASP, with core levels (216 atoms): 505 s on 16 vCPUs (AMD EPYC).", "r²SCAN single point in VASP, and its Bader charges in critic2, 4 runs (216 atoms): 801 to 1,251 s each on 16 vCPUs (AMD EPYC).", "r²SCAN single points without a core hole and with each, in VASP, from a semilocal warm-up, 4 runs (216 atoms): 912 to 2,426 s each on 16 vCPUs (AMD EPYC, Intel Xeon).", "HSE06 single point without a core hole, in VASP, from a semilocal warm-up, 4 runs (216 atoms): 1,671 to 2,350 s each on 16 vCPUs (AMD EPYC, Intel Xeon).", "HSE06 single point with a core hole, in VASP, from a semilocal warm-up, 6 runs (216 atoms): 1,500 to 2,580 s each on 16 vCPUs (AMD EPYC, Intel Xeon).", "PBEsol single points without a core hole and with each, in VASP, from a semilocal warm-up, 4 runs (216 atoms): 450 to 852 s each on 16 vCPUs (AMD EPYC, Intel Xeon).", "PBEsol single point without a core hole, in VASP, from a semilocal warm-up (216 atoms): 176 s on 16 vCPUs (Intel Xeon)."]}